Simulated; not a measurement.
{"formula": "HfTi5Fe4", "space_group": "P4/mmm", "property": "plasma frequency and Fermi velocity", "method": {"name": "r²SCAN", "program": "The DFT code and BoltzTraP2 26.3.1", "known_error": "In our tests on 28 metals, its plasma frequencies missed the measured ones by 13% in the median and were mostly too high, most of all in the magnets Fe and FeSn, at 1.7 and 2.6 times the measured."}, "notes": ["BoltzTraP2 interpolated the bands from 952 irreducible k-points. The sums over the Fermi surface are at 300 K, without spin–orbit coupling. The plasma frequency is Drude's, unscreened. All electrons are taken to have one mean free path λ, which isn't calculated. Correlations that make electrons heavier are left out.", "The remaining notes are on the crystal's structure and ground state.", "r²SCAN puts the magnetic metals Cr, Fe and Co too low in energy beside many of their compounds, so one that has been made can seem unstable, most of all where that element is among its competing phases."], "caution": "The crystal's structure or ground state is in some doubt; see the notes after the results.", "values": {"plasma_frequency_eV": 3.11, "rms_fermi_velocity_1e5_m_per_s": 3.03, "resistivity_times_mean_free_path_1e-16_ohm_m2": 17.6, "lowest_plasma_frequency_eV": 2.0, "highest_plasma_frequency_eV": 3.54, "resistivity_times_mean_free_path_along_best_axis_1e-16_ohm_m2": 13.6, "resistivity_times_mean_free_path_along_worst_axis_1e-16_ohm_m2": 42.9}, "structure": {"cell": {"a": 2.962, "c": 15.951}, "sites": [["Hf", "1a", 0, 0, 0], ["Ti", "1d", 0.5, 0.5, 0.5], ["Ti", "2h", 0.5, 0.5, 0.1328], ["Ti", "2h", 0.5, 0.5, 0.3162], ["Fe", "2g", 0, 0, 0.2246], ["Fe", "2g", 0, 0, 0.4083]], "relaxed_in": "r²SCAN", "starting_structure": "a calculated one from the Alexandria database"}, "ground_state": {"method": "r²SCAN", "program": "dft", "energy_above_hull_meV_per_atom": 50, "magnetic_order": "none", "kind_of_order_is_decided_in_this_method": false}, "notes_on_the_results": {"notes": ["The plasma frequency is 3.54 eV in the ab plane and 2.00 along c, with a root mean square of 3.11. On their own k-mesh, these sums have 0.56 states per eV and atom at the Fermi level.", "The resistivity times λ is 13.6 × 10⁻¹⁶ Ω m² in the ab plane and 42.9 along c, with a harmonic mean of 17.6.", "The remaining notes are on the crystal's structure and ground state.", "The magnetic order is undecided, since the lowest states are too close to rank with confidence."]}, "run_times": {"this_property": ["r²SCAN single point with band energies (10 atoms, 507 k-points, bands at 63 k-points): 20 s on 4 vCPUs (AMD EPYC).", "r²SCAN single point with band energies, 6 runs (10 atoms, 507 k-points): from 7 s (bands at 156 k-points) to 23 s (bands at 952 k-points) on 16 vCPUs (AMD EPYC), summing to 1.7 min.", "BoltzTraP2, band interpolation and Boltzmann transport, 4 runs (10 atoms, 9 bands): from 4 s (63 irreducible k-points) to 10 s (952 irreducible k-points) on 4 vCPUs, summing to 23 s.", "Together these used 30 vCPU-minutes."]}}